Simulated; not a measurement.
{"molecule": "TiCpF3", "what": "How (cyclopentadienyl)trifluorotitanium ionises, takes up an electron and breaks into ions, in the gas", "formula": "C5H5F3Ti", "ligands": {"Cp": "cyclopentadienyl"}, "about": "Each species is calculated as one molecule in vacuum, in its lowest form found. Molecules are chosen to fill series, and some have never been made.", "series": ["The ions of MCpF3, in the gas", "The ions of TiF3X, in the gas", "The ions of TiCpX3, in the gas", "The ions of TiCpFₙ, in the gas", "Ions by the loss of Cp from MCpF3, in the gas", "Ions by the loss of X from TiF3X, in the gas", "Ions by the loss of Cp from TiCpX3, in the gas", "Ions by the loss of Cp from TiCpFₙ, in the gas", "Ions by the loss of F from MCpF3, in the gas", "Ions by the loss of F from TiF3X, in the gas", "Ions by the loss of X from TiCpX3, in the gas", "Ions by the loss of F from TiCpFₙ, in the gas"], "method": {"program": "PySCF 2.15.1, with density fitting. Our own code converges most of its orbitals, by direct minimisation, moves the atoms, and does some of its sums in a faster order.", "structures": "Relaxed in ωB97X-D3(BJ) and def2-TZVP (def2-SVP on C and H past 12 atoms), with core potentials beyond Kr, and with diffuse s and p functions for an anion. Differences of its forces gave the harmonic vibrations. Hirshfeld's charges and spins rest on spherical, spin-restricted Hartree–Fock atoms in their ground configurations, with fractional fillings.", "search": "A neutral's shapes, conformers and spins were searched with the learned potential OrbMol-v2, and then with DFT. Each ion was relaxed in its likely spins, first in def2-SVP, from the neutral's structure, from forms that the potential proposed and, with up to 8 atoms, from stretched and bent ones. It's the lowest form that any start reached, even if its bonds changed. Other isomers weren't searched for, and may lie lower.", "energies": "Differences of single points on those structures, with all electrons and scalar relativity (X2C), in x2c-TZVPPall with diffuse s, p and d functions (on H, x2c-TZVPall with a diffuse s). Each electronic state is the lowest found in ωB97X-D3(BJ), and the other methods start from it. Open shells are unrestricted, and so is a singlet where that was found to lower it. The main method is ωB97M-V, whose VV10 term is added after convergence, and B2GP-PLYP is a double hybrid. Each species has the spin that is lowest in ωB97M-V, unless all three other functionals put another lower. PBE0, and r²SCAN more so, tend to spread a hole or an extra electron too widely, which makes such ions too stable. An anion counts only if it holds its electron, in ωB97M-V and at its own structure, since the energy of one that doesn't depends on the basis.", "shared_terms": "Every method's value includes the same spin–orbit shift, from two-component X2C with Boettger's screening, in a split-valence basis, with 30% exact and 70% non-collinear Slater exchange, whose spin part is scaled where a transition metal's spin would otherwise change. In tests that scaling itself lowered a state by up to 0.14 eV (2% of an ionisation energy), and which states had it isn't recorded. The shift can also miss much of a degenerate level's lowering, which matters most in small radicals of heavy metals. Adiabatic values and thresholds are for 0 K, with the same unscaled zero-point energies. Vertical ones have none. An affinity is positive where the anion lies below the neutral.", "neutrals_whose_search_was_refined_in_PBE0-D3(BJ)_in_dft": ["TiCpF3", "TiF3", "Cp", "TiCpF2"]}, "checks_against_measurements": ["On 24 measured vertical ionisation energies of transition metals' compounds (d⁰ and d¹⁰ halides and oxides, metallocenes and two carbonyls), ωB97M-V is off by a mean of 0.22 eV (2.3%), which passes the limit of 5% that was set beforehand, as do its trends. It had no case like this one, so this counts as unchecked.", "On 23 measured adiabatic ionisation energies of transition metals' compounds (small oxides, carbonyls, Cp compounds and three monofluorides), ωB97M-V is off by a mean of 0.22 eV (2.9%), which passes the limit of 5% that was set beforehand, as do its trends. It had no case like this one, so this counts as unchecked.", "On 36 measured adiabatic electron affinities of transition metals' compounds (mostly oxides and carbonyls, with only two halides), ωB97M-V is off by a mean of 0.20 eV (9.8%), which passes the limit of 12% that was set beforehand, as do its trends. It had no case like this one, so this counts as unchecked.", "On 14 measured vertical detachment energies (two thirds of them of metal halides' closed-shell anions), ωB97M-V is off by a mean of 0.13 eV (2.7%), but that is too few to judge. It gave no value for 1 more. Its mean signed error is -2.0%, and its largest is 0.22 eV. Its differences between related molecules are 17% off, and 5 of the 5 that are clearly not zero have the right sign. The other methods' mean errors are PBE0-D3(BJ) 11.1% on 14, r²SCAN-D4 15.0% on 14, B2GP-PLYP-D3(BJ) 5.4% on 14, CCSD(T) 1.2% on 14.", "On 16 measured thresholds of dissociative ionisation (of halomethanes, three hydrides and three carbonyls), ωB97M-V is off by a mean of 0.25 eV (2.1%), which passes the limit of 3% that was set beforehand, as do its trends. It had no case like this one, so this counts as unchecked.", "Vertical affinities and the other thresholds have no check of their own."], "check_of_the_search": "120 of these molecules, of up to 25 atoms, were drawn at random and calculated again from other starts, with twice the search. Of 63 main-group ones, 59 kept their ionisation energies and adiabatic affinity within 0.05 eV (about 0.5% of an ionisation energy), and in 1 a value changed by over 0.2 eV or only one search found the ion. Of 57 with a transition metal, 54 kept their ionisation energies and adiabatic affinity within 0.05 eV (about 0.5% of an ionisation energy), and in none a value changed by over 0.2 eV or only one search found the ion.", "check_in_a_second_code": "Psi4 1.11 repeated ωB97M-V's single points for 56 small molecules drawn at random, from its own first guess and with no search for the electronic state. Of 99 adiabatic ionisation energies and affinities, 88 agree within 0.02 eV (about 0.2% of an ionisation energy, or 1% of an affinity), and 9 differ by over 0.1 eV. In 8 of those Psi4's total energies are the higher, as they would be if it stopped in a higher state. The median difference is 0.3 meV. ", "doubts": ["For 53 smaller compounds of Ti(IV), ωB97M-V's adiabatic affinities were a median 0.24 eV (14%) above CCSD(T)'s, its covalent bond energies 0.31 eV (8%) below, and its thresholds of attachment 0.37 eV (15%) below. The double hybrid's medians were within about 0.1 eV.", "Some of these results are doubtful; see the notes after them."], "ionisation": {"vertical_ionisation_energy": {"eV": {"ωB97M-V": 9.95, "PBE0-D3(BJ)": 9.9, "r²SCAN-D4": 9.74, "B2GP-PLYP-D3(BJ)": 9.99}, "agreement": "They agree on its sign, and span 0.25 eV (3% of ωB97M-V's).", "of_which_eV": {"spin–orbit": 0.0}}, "adiabatic_ionisation_energy": {"eV": {"ωB97M-V": 9.38, "PBE0-D3(BJ)": 9.34, "r²SCAN-D4": 9.21, "B2GP-PLYP-D3(BJ)": 9.45}, "agreement": "They agree on its sign, and span 0.24 eV (3% of ωB97M-V's).", "of_which_eV": {"zero-point": -0.09, "spin–orbit": 0.0}}, "the_ion's_relaxation_from_the_neutral's_structure_in_ωB97M-V_eV": -0.49, "the_orbital_that_is_emptied_in_ωB97M-V": {"percent_on": {"C 2p": 80, "Ti 3d": 10, "F 2p": 7}, "rms_radius_Å": 1.8, "without_that_electron_it_is_a": "doublet"}}, "attachment": {"vertical_electron_affinity": {"eV": {"ωB97M-V": 0.54, "PBE0-D3(BJ)": 0.42, "r²SCAN-D4": 0.31, "B2GP-PLYP-D3(BJ)": 0.32}, "agreement": "They agree on its sign, and span 0.23 eV (43% of ωB97M-V's).", "of_which_eV": {"spin–orbit": 0.0}}, "adiabatic_electron_affinity": {"eV": {"ωB97M-V": 1.37, "PBE0-D3(BJ)": 1.17, "r²SCAN-D4": 0.86, "B2GP-PLYP-D3(BJ)": 1.13}, "agreement": "They agree on its sign, and span 0.51 eV (37% of ωB97M-V's).", "of_which_eV": {"zero-point": 0.09, "spin–orbit": 0.0}}, "anion's_vertical_detachment_energy": {"eV": {"ωB97M-V": 2.0, "PBE0-D3(BJ)": 1.79, "r²SCAN-D4": 1.39, "B2GP-PLYP-D3(BJ)": 1.69}, "agreement": "They agree on its sign, and span 0.61 eV (31% of ωB97M-V's).", "of_which_eV": {"spin–orbit": 0.0}}, "the_ion's_relaxation_from_the_neutral's_structure_in_ωB97M-V_eV": -0.74, "the_extra_electron's_orbital_in_the_relaxed_anion_in_ωB97M-V": {"percent_on": {"Ti 3d": 76, "F 2p": 11, "beyond the free atoms' filled and partly filled shells": 9}, "rms_radius_Å": 1.2, "without_that_electron_it_is_a": "singlet"}}, "breaking": {"a_threshold_is": "The least energy that an electron has to bring, for two parts at rest in their lowest forms. An ion can appear later than that, since no barrier or rate of breaking is calculated, and attachment happens only at the molecule's resonances, which aren't calculated either. A negative threshold means that the step gives out energy. To break a bond into neutrals or an ion pair, an electron usually has to excite the molecule first, which can take several eV more than the energy given. Only the breaks that are listed were calculated, and another, such as one within a ligand or the loss of H2 or HX, may need less.", "breaks": [{"parts": [{"species": "TiF3", "name": "titanium trifluoride", "spins": {"TiF3": "doublet", "TiF3⁺": "singlet", "TiF3⁻": "singlet"}, "in_ωB97M-V_eV": {"adiabatic ionisation energy": 9.47, "adiabatic electron affinity": 1.07}}, {"species": "Cp", "name": "cyclopentadienyl radical", "spins": {"Cp": "doublet", "Cp⁺": "triplet", "Cp⁻": "singlet"}, "in_ωB97M-V_eV": {"adiabatic ionisation energy": 8.32, "adiabatic electron affinity": 1.78}}], "thresholds": [{"bond dissociation energy at 0 K": "TiCpF3 → TiF3 + Cp", "eV": {"ωB97M-V": 2.99, "PBE0-D3(BJ)": 3.06, "r²SCAN-D4": 3.27, "B2GP-PLYP-D3(BJ)": 3.28}, "agreement": "They agree on its sign, and span 0.29 eV (10% of ωB97M-V's).", "of_which_eV": {"zero-point": -0.23, "spin–orbit": 0.0}}, {"dissociative ionisation": "e⁻ + TiCpF3 → TiF3⁺ + Cp + 2 e⁻", "eV": {"ωB97M-V": 12.45, "PBE0-D3(BJ)": 12.42, "r²SCAN-D4": 12.32, "B2GP-PLYP-D3(BJ)": 12.63}, "agreement": "They agree on its sign, and span 0.31 eV (2% of ωB97M-V's).", "of_which_eV": {"zero-point": -0.19, "spin–orbit": 0.0}, "dissociation_energy_of_TiCpF3⁺_into_these_in_ωB97M-V_eV": 3.07}, {"dissociative ionisation": "e⁻ + TiCpF3 → TiF3 + Cp⁺ + 2 e⁻", "eV": {"ωB97M-V": 11.3, "PBE0-D3(BJ)": 11.3, "r²SCAN-D4": 11.47, "B2GP-PLYP-D3(BJ)": 11.46}, "agreement": "They agree on its sign, and span 0.17 eV (2% of ωB97M-V's).", "of_which_eV": {"zero-point": -0.15, "spin–orbit": 0.0}, "dissociation_energy_of_TiCpF3⁺_into_these_in_ωB97M-V_eV": 1.92}, {"dissociative attachment": "e⁻ + TiCpF3 → TiF3⁻ + Cp", "eV": {"ωB97M-V": 1.92, "PBE0-D3(BJ)": 2.17, "r²SCAN-D4": 2.41, "B2GP-PLYP-D3(BJ)": 2.36}, "agreement": "They agree on its sign, and span 0.49 eV (26% of ωB97M-V's).", "of_which_eV": {"zero-point": -0.27, "spin–orbit": 0.0}, "dissociation_energy_of_TiCpF3⁻_into_these_in_ωB97M-V_eV": 3.3}, {"dissociative attachment": "e⁻ + TiCpF3 → TiF3 + Cp⁻", "eV": {"ωB97M-V": 1.2, "PBE0-D3(BJ)": 1.32, "r²SCAN-D4": 1.58, "B2GP-PLYP-D3(BJ)": 1.44}, "agreement": "They agree on its sign, and span 0.38 eV (32% of ωB97M-V's).", "of_which_eV": {"zero-point": -0.22, "spin–orbit": 0.0}, "dissociation_energy_of_TiCpF3⁻_into_these_in_ωB97M-V_eV": 2.58}, {"ion pair": "e⁻ + TiCpF3 → TiF3⁻ + Cp⁺ + e⁻", "eV": {"ωB97M-V": 10.24, "PBE0-D3(BJ)": 10.41, "r²SCAN-D4": 10.61, "B2GP-PLYP-D3(BJ)": 10.54}, "agreement": "They agree on its sign, and span 0.37 eV (4% of ωB97M-V's).", "of_which_eV": {"zero-point": -0.19, "spin–orbit": 0.0}}]}, {"parts": [{"species": "TiCpF2", "name": "(cyclopentadienyl)difluorotitanium", "spins": {"TiCpF2": "doublet", "TiCpF2⁺": "singlet", "TiCpF2⁻": "triplet"}, "in_ωB97M-V_eV": {"adiabatic ionisation energy": 7.84, "adiabatic electron affinity": 0.6}}, {"species": "F", "name": "fluorine atom", "spins": {"F": "doublet", "F⁺": "triplet", "F⁻": "singlet"}, "in_ωB97M-V_eV": {"adiabatic ionisation energy": 17.43, "adiabatic electron affinity": 3.34}}], "thresholds": [{"bond dissociation energy at 0 K": "TiCpF3 → TiCpF2 + F", "eV": {"ωB97M-V": 5.16, "PBE0-D3(BJ)": 5.18, "r²SCAN-D4": 5.62, "B2GP-PLYP-D3(BJ)": 5.38}, "agreement": "They agree on its sign, and span 0.46 eV (9% of ωB97M-V's).", "of_which_eV": {"zero-point": -0.1, "spin–orbit": 0.0}}, {"dissociative ionisation": "e⁻ + TiCpF3 → TiCpF2⁺ + F + 2 e⁻", "eV": {"ωB97M-V": 13.0, "PBE0-D3(BJ)": 12.9, "r²SCAN-D4": 13.14, "B2GP-PLYP-D3(BJ)": 13.0}, "agreement": "They agree on its sign, and span 0.24 eV (2% of ωB97M-V's).", "of_which_eV": {"zero-point": -0.07, "spin–orbit": 0.0}, "dissociation_energy_of_TiCpF3⁺_into_these_in_ωB97M-V_eV": 3.62}, {"dissociative ionisation": "e⁻ + TiCpF3 → TiCpF2 + F⁺ + 2 e⁻", "eV": {"ωB97M-V": 22.59, "PBE0-D3(BJ)": 22.61, "r²SCAN-D4": 23.14, "B2GP-PLYP-D3(BJ)": 22.74}, "agreement": "They agree on its sign, and span 0.55 eV (2% of ωB97M-V's).", "of_which_eV": {"zero-point": -0.1, "spin–orbit": 0.0}, "dissociation_energy_of_TiCpF3⁺_into_these_in_ωB97M-V_eV": 13.21}, {"dissociative attachment": "e⁻ + TiCpF3 → TiCpF2⁻ + F", "eV": {"ωB97M-V": 4.57, "PBE0-D3(BJ)": 4.61, "r²SCAN-D4": 5.08, "B2GP-PLYP-D3(BJ)": 4.89}, "agreement": "They agree on its sign, and span 0.51 eV (11% of ωB97M-V's).", "of_which_eV": {"zero-point": -0.17, "spin–orbit": 0.0}, "dissociation_energy_of_TiCpF3⁻_into_these_in_ωB97M-V_eV": 5.94}, {"dissociative attachment": "e⁻ + TiCpF3 → TiCpF2 + F⁻", "eV": {"ωB97M-V": 1.83, "PBE0-D3(BJ)": 1.96, "r²SCAN-D4": 2.33, "B2GP-PLYP-D3(BJ)": 2.02}, "agreement": "They agree on its sign, and span 0.50 eV (27% of ωB97M-V's).", "of_which_eV": {"zero-point": -0.1, "spin–orbit": 0.0}, "dissociation_energy_of_TiCpF3⁻_into_these_in_ωB97M-V_eV": 3.2}, {"ion pair": "e⁻ + TiCpF3 → TiCpF2⁺ + F⁻ + e⁻", "eV": {"ωB97M-V": 9.67, "PBE0-D3(BJ)": 9.68, "r²SCAN-D4": 9.85, "B2GP-PLYP-D3(BJ)": 9.65}, "agreement": "They agree on its sign, and span 0.20 eV (2% of ωB97M-V's).", "of_which_eV": {"zero-point": -0.07, "spin–orbit": 0.0}}]}], "notes": ["In ωB97M-V the lowest dissociative ionisation here is e⁻ + TiCpF3 → TiF3 + Cp⁺ + 2 e⁻, at 11.30 eV. It's the lowest in the other methods too.", "In ωB97M-V the lowest dissociative attachment here is e⁻ + TiCpF3 → TiF3 + Cp⁻, at 1.20 eV. It's the lowest in the other methods too."]}, "structures": [{"species": "TiCpF3", "spin": "singlet", "in_ωB97X-D3(BJ)": {"parts": [{"part": "Ti", "count": 1, "Hirshfeld_charge_e": 0.59}, {"part": "Cp", "count": 1, "distances_Å": {"Ti–C": [2.339, 2.345, 2.346, 2.349, 2.351]}, "Hirshfeld_charge_e": 0.14}, {"part": "F", "count": 3, "distances_Å": {"Ti–F": 1.773}, "Hirshfeld_charge_e": -0.24}], "angles_degrees": {"Cp–Ti–F": [114, 115], "F–Ti–F": [104]}, "zero_point_energy_eV": 2.529, "atoms_Å": "Ti 0.000 0.000 0.000; C -0.774 2.161 -0.507; C -1.368 1.254 -1.424; C -0.334 0.696 -2.219; C 0.896 1.237 -1.779; C 0.623 2.145 -0.719; H -1.298 2.709 0.276; H -2.426 0.996 -1.474; H -0.460 -0.075 -2.978; H 1.887 0.963 -2.143; H 1.369 2.683 -0.134; F -1.007 0.175 1.449; F 1.647 -0.198 0.628; F -0.427 -1.603 -0.628"}}, {"species": "TiCpF3⁺", "spin": "doublet", "⟨S²⟩_in_ωB97M-V": 0.76, "starts_relaxed": {"by the learned potential": 24, "by DFT": 2}, "in_ωB97X-D3(BJ)": {"parts": [{"part": "Ti", "count": 1, "Hirshfeld_charge_e": 0.73, "Hirshfeld_spin": 0.07}, {"part": "Cp", "count": 1, "distances_Å": {"Ti–C": [2.434, 2.492, 2.494, 2.506, 2.507]}, "Hirshfeld_charge_e": 0.78, "Hirshfeld_spin": 0.87}, {"part": "F", "count": 1, "distances_Å": {"Ti–F": 1.729}, "Hirshfeld_charge_e": -0.17, "Hirshfeld_spin": 0.0}, {"part": "F", "count": 2, "distances_Å": {"Ti–F": 1.727}, "Hirshfeld_charge_e": -0.17, "Hirshfeld_spin": 0.03}], "angles_degrees": {"Cp–Ti–F": [108, 115], "F–Ti–F": [107, 112]}, "zero_point_energy_eV": 2.441, "atoms_Å": "Ti 0.000 0.000 0.000; C -0.811 2.214 -0.603; C -1.349 1.360 -1.597; C -0.235 0.780 -2.369; C 0.931 1.336 -1.905; C 0.582 2.279 -0.823; H -1.377 2.780 0.137; H -2.409 1.150 -1.764; H -0.346 0.047 -3.170; H 1.945 1.140 -2.259; H 1.294 2.909 -0.283; F -0.770 0.317 1.515; F 1.677 -0.249 0.329; F -0.741 -1.420 -0.648"}}, {"species": "TiCpF3⁻", "spin": "doublet", "⟨S²⟩_in_ωB97M-V": 0.75, "starts_relaxed": {"by the learned potential": 24, "by DFT": 2}, "in_ωB97X-D3(BJ)": {"parts": [{"part": "Ti", "count": 1, "Hirshfeld_charge_e": 0.39, "Hirshfeld_spin": 0.87}, {"part": "Cp", "count": 1, "distances_Å": {"Ti–C": [2.388, 2.433, 2.435, 2.54, 2.542]}, "Hirshfeld_charge_e": -0.32, "Hirshfeld_spin": 0.05}, {"part": "F", "count": 2, "distances_Å": {"Ti–F": 1.865}, "Hirshfeld_charge_e": -0.34, "Hirshfeld_spin": 0.02}, {"part": "F", "count": 1, "distances_Å": {"Ti–F": 1.895}, "Hirshfeld_charge_e": -0.38, "Hirshfeld_spin": 0.04}], "angles_degrees": {"Cp–Ti–F": [110, 126], "F–Ti–F": [97, 116]}, "zero_point_energy_eV": 2.436, "atoms_Å": "Ti 0.000 0.000 0.000; C -0.727 2.372 -0.542; C -1.355 1.443 -1.415; C -0.350 0.833 -2.210; C 0.899 1.368 -1.804; C 0.661 2.327 -0.780; H -1.230 2.954 0.233; H -2.420 1.207 -1.435; H -0.505 0.053 -2.957; H 1.878 1.063 -2.175; H 1.429 2.871 -0.229; F -1.349 0.076 1.286; F 1.748 -0.131 0.635; F -0.224 -1.823 -0.465"}}], "notes_on_the_results": {"doubts": ["The singlet of TiCpF2⁻ lies too close to its triplet to be sure of its spin."]}, "run_times": ["ωB97X-D3(BJ) relaxations of a neutral species, with its vibrations, and its single points in four functionals and with spin–orbit coupling, and its ions at that structure, its Hartree–Fock orbitals and its dipole in small fields, in PySCF, 2 runs (13 to 14 atoms): 976 to 1,156 s each on 8 vCPUs (AMD EPYC, Intel Xeon).", "search over the ions' shapes, conformers and spins, with the learned potential OrbMol-v2, 4 runs (4 to 14 atoms): 18 to 72 s each on 4 vCPUs (AMD EPYC).", "ωB97X-D3(BJ) relaxations of a cation, with its vibrations, and its single points in four functionals and with spin–orbit coupling, in PySCF, 2 runs (13 to 14 atoms): 621 to 1,243 s each on 8 vCPUs (AMD EPYC).", "ωB97X-D3(BJ) relaxations of an anion, with its vibrations, and its single points in four functionals and with spin–orbit coupling, in PySCF, 2 runs (13 to 14 atoms): 1,491 to 1,620 s each on 8 vCPUs (AMD EPYC).", "ωB97X-D3(BJ) relaxations of a neutral species, with its vibrations, and its single points in four functionals and with spin–orbit coupling, and its ions at that structure, its Hartree–Fock orbitals and its dipole in small fields, in PySCF, 3 runs (1 to 10 atoms): 14 to 529 s each on 4 vCPUs (AMD EPYC).", "ωB97X-D3(BJ) relaxations of a cation, with its vibrations, and its single points in four functionals and with spin–orbit coupling, in PySCF, 3 runs (1 to 10 atoms): 10 to 537 s each on 4 vCPUs (AMD EPYC).", "ωB97X-D3(BJ) relaxations of an anion, with its vibrations, and its single points in four functionals and with spin–orbit coupling, in PySCF, 3 runs (1 to 10 atoms): 13 to 467 s each on 4 vCPUs (AMD EPYC)."]}